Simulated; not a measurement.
{"formula": "NaMn(AsO4)(CO3)", "space_group": "P2_1", "property": "Bader charges", "method": {"name": "r²SCAN+U (U = 1.7 eV on Mn), with Bader's analysis of the density", "program": "our DFT code", "known_error": "In our tests on over 100 crystals, our DFT code's and VASP's mean charges of an element differed by 0.01 e in the median, and by about 0.3 e at most, in perchlorates, where our DFT code's match a calculation with all the electrons."}, "notes": ["Sites are numbered by element in the order of the structure's list, and are given only where an element's atoms differ by 0.05 e or more.", "A Bader charge is not an oxidation state: in a salt it's usually smaller, and in an alloy it also counts how the atoms share the space.", "Our own script averages the atoms' charges, and gives any maximum of the density on a bond between two like atoms of a non-metal or metalloid to those atoms.", "The remaining notes are on the crystal's structure and ground state.", "In our tests on oxides, the gap in r²SCAN with a U missed measured ones by 0.5 eV on average, and was about as often too wide as too narrow.", "r²SCAN+U can choose the wrong magnetic order, or give one to a crystal that really has none."], "caution": "The crystal's structure or ground state is in some doubt; see the notes after the results.", "values": {"mean_charges_e": {"Na": 0.91, "Mn": 2.05, "C": 2.37, "As": 2.87, "O": -1.17}, "charges_of_unlike_sites_e": {"O1": -1.11, "O2": -1.19, "O3": -1.19, "O4": -1.13, "O5": -1.26, "O6": -1.2, "O7": -1.12}, "mean_basin_volumes_Å3": {"Na": 9.4, "Mn": 6.9, "C": 3.4, "As": 7.7, "O": 16.1}}, "structure": {"cell": {"a": 5.228, "b": 6.318, "c": 9.127, "beta": 88.89}, "sites": [["Na", "2a", 0.1907, 0, 0.2941], ["Mn", "2a", 0.2289, 0.2163, 0.8374], ["C", "2a", 0.3438, 0.2139, 0.5864], ["As", "2a", 0.2892, 0.722, 0.936], ["O", "2a", 0.1077, 0.2213, 0.6401], ["O", "2a", 0.1186, 0.7301, 0.093], ["O", "2a", 0.2184, 0.5172, 0.8254], ["O", "2a", 0.2201, 0.9227, 0.8227], ["O", "2a", 0.4032, 0.1989, 0.4574], ["O", "2a", 0.3952, 0.2114, 0.0231], ["O", "2a", 0.5051, 0.2217, 0.696]], "relaxed_in": "r²SCAN+U (U = 1.7 eV on Mn)", "starting_structure": "a calculated one from the Materials Project"}, "ground_state": {"method": "r²SCAN+U", "program": "our DFT code", "energy_above_hull_meV_per_atom": 23, "magnetic_order": "antiferromagnetic"}, "notes_on_the_results": {"notes": ["The basins leave out 7% of the cell, where the density is under 0.001 electrons per bohr³.", "The remaining notes are on the crystal's structure and ground state.", "The crystal's relaxation moved far from the starting structure.", "In rougher runs, whose k-points may differ, another magnetic order lies only 1.8 meV per Mn above the one that is given, and has a gap in r²SCAN+U that is about 0.4 eV narrower."]}, "run_times": {"this_property": ["Our DFT code, r²SCAN+U single point with Bader charges (44 atoms, 60 k-points, spin-polarised): 59 s on 16 vCPUs (AMD EPYC)."]}}